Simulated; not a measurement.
{"formula": "ScPt5As", "space_group": "P4/mmm", "property": "band gap", "method": {"name": "HSE06, without phonons or spin–orbit coupling, but for the values that name the coupling", "program": "dft", "known_error": "In our tests HSE06 closed several narrow gaps, of up to 0.3 eV, and an optical one of 0.75 eV. A zero can also be false where the real crystal has a lower symmetry."}, "structure": {"cell": {"a": 4.01, "c": 7.058}, "sites": [["Sc", "1a", 0, 0, 0], ["Pt", "1c", 0.5, 0.5, 0], ["Pt", "4i", 0, 0.5, 0.2804], ["As", "1d", 0.5, 0.5, 0.5]], "relaxed_in": "r²SCAN", "starting_structure": "a guess, made by putting other elements into a known structure and scaling its cell"}, "values": {"band_gap_eV": 0.0, "band_gap_with_spin_orbit_eV": 0.0}, "ground_state": {"method": "r²SCAN", "program": "dft", "energy_above_hull_meV_per_atom": 0, "band_gap_eV": 0.0, "band_gap_with_spin_orbit_eV": 0.0, "magnetic_order": "none"}, "notes_on_the_results": {"notes": ["When HSE06 is made self-consistent with spin–orbit coupling, there is still no gap."]}, "run_times": {"this_property": ["HSE06 single point with band energies (7 atoms, 128 k-points, bands at 7 k-points): 19 s on 16 vCPUs (Intel Xeon).", "r²SCAN+SOC single point with band energies (7 atoms, 216 k-points, with a search for the band edges over many further k-points): 11 s on 16 vCPUs (Intel Xeon).", "HSE06+SOC single point with band energies (7 atoms, 128 k-points, bands at 3 k-points): 2.7 min on 16 vCPUs (Intel Xeon).", "Together these used 51 vCPU-minutes."]}}